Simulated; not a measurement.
{"material": "amorphous Si₇₅Al₂₅ oxide", "family": "silicate glasses and oxynitrides", "design": {"base": "Si", "second": "Al", "second_percent": 25, "third": null, "third_percent": 0, "fourth": null, "fourth_percent": 0, "nitrogen": 0}, "nominal_atomic_percent": {"Al": 8.7, "O": 65.22, "Si": 26.09}, "method": "One cell of this glass, which learned potentials quenched from the melt and DFT then relaxed. One cell's values scatter about the glass's. Springs kept the hot anions from pairing. So fast a quench leaves more disorder than a real glass has, and the composition may really crystallise or unmix. VASP then calculated the cells in r²SCAN+rVV10 at one k-point, without spin. A cell counts as relaxed if no force is over 0.15 eV/Å. A learned potential proposes how the ions follow a strain or a field, and directions in which it slides are pinned. That can leave one cell's modulus a fifth too high. The moduli are Voigt's averages, an upper bound. Neighbours are counted within 1.32 times the cation's usual distance to its three nearest anions, and their means are over the cations. The mean bond length averages each kind of bond's median. The formation energy is from the elements' crystals and molecules, whose runs had their own cutoff and k-meshes, with no correction. The electrons' responses are plain r²SCAN's. The spectrum is of independent electrons on a finer mesh, with the empty bands raised by HSE06's shift. Tauc's line is fitted where α is 30,000 to 200,000 per cm, and no gap is given where it ends well below the cells' lowest transitions. The index is at 633 nm, from ε∞ in a finite field, with that spectrum's dispersion.", "check_against_measurements": {"summary": "Against measurements on dense films and bulk glasses of oxides and oxynitrides, this method's mean error, and its root-mean-square error in a change, were: density 1% low and 5% (45 cases); Young's modulus 18% low and 21% (29 cases); index 1% high and 3% (34 cases); dielectric constant κ 3% low and 37% (76 cases); Tauc gap 13% low and 23% (31 cases, and 1 with no value). Over amorphous materials of all sorts, they were 1% high and 2% for 50 bond lengths, and 1% high and 13% for 53 coordination numbers. No formation energy or thermal conductivity was compared.", "properties": {"density": {"bar": "met", "least_change_taken_as_resolved": "12%"}, "Young's modulus": {"bar": "missed, with an error in a change of 21% (23% among films), against a bar of 11% and 64% for predicting no change", "least_change_taken_as_resolved": "26%"}, "refractive index": {"bar": "missed, with an error in a change of 4.1% among films, against a bar of 3.5% and 19% for predicting no change", "least_change_taken_as_resolved": "7%"}, "dielectric constant κ": {"bar": "missed, with an error in a change of 37% (45% among films), against a bar of 15% and 90% for predicting no change", "least_change_taken_as_resolved": "57%"}, "Tauc gap": {"bar": "missed, with an error in a change of 23%, against a bar of 9% and 39% for predicting no change", "least_change_taken_as_resolved": "26%"}, "mean bond length": {"bar": "missed, with an error in a change of 2.7% among films, against a bar of 2% and 22% for predicting no change", "least_change_taken_as_resolved": "4%"}, "mean coordination number": {"bar": "missed, with an error in a change of 13% (15% among films), against a bar of 10% and 69% for predicting no change", "least_change_taken_as_resolved": "17%"}}}, "atoms_in_the_cell": {"Al": 8, "O": 64, "Si": 26}, "density_g_per_cm3": 2.242, "youngs_modulus_gpa": 64.098, "mean_coordination": 3.971, "mean_bond_length_angstrom": 1.638, "formation_energy_ev_per_atom": -3.0, "static_dielectric_constant": 4.404, "refractive_index": 1.474, "tauc_gap_ev": 7.079, "bulk_modulus_gpa": 40.469, "shear_modulus_gpa": 25.929, "electronic_dielectric_constant": 2.149, "hse06_gap_between_levels_at_gamma_ev": 6.216, "failures": [], "structure_from_the_learned_potential": {"cubic_cell_side_angstrom": 11.359, "positions_angstrom": {"Al": [[3.377, 3.73, 0.079], [11.02, 8.155, 0.404], [2.182, 8.737, 1.123], [4.405, 2.486, 4.21], [11.254, 4.085, 4.407], [8.723, 7.47, 3.663], [6.927, 6.121, 9.673], [3.363, 0.469, 6.431]], "O": [[7.754, 10.577, 4.668], [9.889, 11.271, 8.875], [6.395, 9.408, 6.709], [4.894, 3.418, 0.76], [10.08, 6.869, 1.04], [5.753, 2.672, 3.196], [8.261, 2.052, 8.704], [4.509, 7.698, 7.492], [3.429, 7.762, 1.748], [5.316, 9.596, 4.363], [5.377, 9.624, 9.117], [0.503, 8.756, 1.957], [7.671, 7.453, 8.856], [2.534, 0.537, 9.451], [9.441, 0.5, 3.063], [3.962, 10.36, 7.078], [10.27, 9.354, 10.808], [6.07, 3.136, 7.718], [1.009, 4.702, 3.317], [7.752, 6.139, 0.025], [7.231, 4.082, 1.559], [2.723, 6.741, 9.109], [1.328, 7.548, 11.282], [1.784, 0.241, 5.753], [0.156, 2.646, 10.322], [0.694, 0.509, 3.308], [10.57, 2.579, 4.094], [7.95, 6.343, 2.651], [7.578, 4.584, 9.269], [8.538, 3.935, 6.932], [9.43, 9.234, 3.044], [0.526, 0.317, 11.228], [2.836, 2.784, 3.577], [9.995, 8.777, 8.226], [6.656, 1.48, 1.077], [2.459, 10.032, 0.05], [7.457, 11.16, 9.76], [5.103, 0.921, 9.548], [10.868, 4.735, 5.888], [5.566, 6.253, 1.428], [5.629, 10.567, 0.139], [9.933, 4.514, 11.077], [10.889, 2.069, 1.539], [3.39, 3.03, 9.872], [0.449, 9.583, 4.467], [4.34, 0.745, 4.901], [5.238, 6.249, 9.617], [3.715, 1.991, 7.549], [0.83, 10.001, 9.223], [10.655, 4.286, 8.463], [3.459, 5.221, 2.66], [9.355, 1.256, 10.988], [1.015, 5.119, 10.258], [9.524, 6.39, 7.283], [2.077, 3.51, 1.167], [10.463, 7.272, 3.929], [7.505, 8.015, 4.74], [7.393, 10.491, 2.064], [2.824, 10.327, 3.664], [4.916, 0.017, 2.461], [4.551, 3.486, 5.581], [3.253, 5.671, 0.11], [4.07, 4.947, 7.669], [9.931, 6.76, 9.861]], "Si": [[10.759, 1.438, 3.012], [9.223, 7.393, 8.5], [6.167, 11.345, 1.434], [5.022, 9.256, 7.577], [8.715, 0.784, 9.574], [4.626, 3.517, 7.133], [1.435, 10.899, 4.36], [6.748, 9.357, 5.144], [11.103, 4.151, 9.988], [6.099, 2.906, 1.663], [11.015, 8.68, 3.407], [9.892, 4.821, 7.13], [9.427, 6.027, 11.218], [5.883, 10.903, 9.944], [8.491, 10.615, 3.229], [4.373, 10.792, 3.848], [10.567, 9.858, 9.29], [3.963, 6.272, 1.568], [7.604, 3.428, 8.17], [7.067, 5.676, 1.535], [1.625, 10.891, 10.337], [2.043, 6.307, 10.483], [2.312, 4.006, 2.682], [10.9, 1.578, 0.011], [4.179, 6.406, 8.432], [3.69, 1.619, 9.223]]}}, "structure_relaxed_by_dft": {"cubic_cell_side_angstrom": 11.342, "positions_angstrom": {"Al": [[3.382, 3.734, 0.061], [10.997, 8.15, 0.402], [2.174, 8.723, 1.133], [4.386, 2.477, 4.193], [11.252, 4.087, 4.404], [8.713, 7.454, 3.666], [6.913, 6.129, 9.661], [3.36, 0.474, 6.423]], "O": [[7.74, 10.57, 4.668], [9.884, 11.268, 8.852], [6.387, 9.408, 6.711], [4.893, 3.404, 0.742], [10.067, 6.863, 1.045], [5.739, 2.669, 3.187], [8.238, 2.059, 8.709], [4.497, 7.687, 7.47], [3.411, 7.743, 1.766], [5.309, 9.582, 4.363], [5.352, 9.602, 9.11], [0.5, 8.749, 1.957], [7.658, 7.458, 8.844], [2.535, 0.545, 9.451], [9.42, 0.511, 3.057], [3.949, 10.346, 7.063], [10.255, 9.354, 10.788], [6.059, 3.138, 7.684], [0.999, 4.69, 3.285], [7.739, 6.131, 0.02], [7.228, 4.074, 1.548], [2.71, 6.739, 9.093], [1.322, 7.547, 11.267], [1.779, 0.252, 5.751], [0.155, 2.629, 10.304], [0.683, 0.501, 3.3], [10.562, 2.584, 4.104], [7.928, 6.347, 2.644], [7.559, 4.596, 9.241], [8.529, 3.928, 6.911], [9.42, 9.218, 3.057], [0.532, 0.308, 11.232], [2.816, 2.752, 3.551], [9.992, 8.766, 8.205], [6.655, 1.469, 1.074], [2.472, 10.011, 0.057], [7.452, 11.127, 9.737], [5.105, 0.919, 9.532], [10.893, 4.719, 5.898], [5.553, 6.235, 1.41], [5.622, 10.537, 0.141], [9.921, 4.504, 11.076], [10.875, 2.081, 1.544], [3.398, 3.043, 9.834], [0.449, 9.563, 4.476], [4.335, 0.747, 4.894], [5.223, 6.246, 9.605], [3.715, 1.981, 7.531], [0.842, 9.99, 9.208], [10.624, 4.273, 8.463], [3.462, 5.184, 2.647], [9.342, 1.239, 10.982], [1.015, 5.109, 10.242], [9.508, 6.378, 7.27], [2.076, 3.494, 1.138], [10.453, 7.244, 3.929], [7.503, 8.002, 4.749], [7.386, 10.46, 2.063], [2.815, 10.31, 3.658], [4.908, 0.016, 2.457], [4.503, 3.483, 5.561], [3.244, 5.667, 0.107], [4.05, 4.943, 7.653], [9.918, 6.752, 9.85]], "Si": [[10.74, 1.444, 3.014], [9.211, 7.386, 8.485], [6.163, 11.316, 1.433], [5.007, 9.244, 7.567], [8.702, 0.783, 9.561], [4.606, 3.513, 7.114], [1.427, 10.885, 4.36], [6.741, 9.346, 5.146], [11.087, 4.138, 9.984], [6.097, 2.896, 1.653], [11.005, 8.66, 3.413], [9.886, 4.811, 7.12], [9.413, 6.019, 11.208], [5.877, 10.878, 9.93], [8.481, 10.601, 3.23], [4.365, 10.776, 3.844], [10.559, 9.853, 9.268], [3.952, 6.256, 1.568], [7.589, 3.429, 8.153], [7.056, 5.669, 1.525], [1.631, 10.873, 10.333], [2.032, 6.303, 10.467], [2.302, 3.981, 2.657], [10.886, 1.57, 0.023], [4.165, 6.4, 8.415], [3.693, 1.619, 9.207]]}}, "run_times": ["melt and quench on the learned potential PET-MAD-S 1.6, 6 runs (98 to 103 atoms): 2,923 to 7,748 s each on 4 vCPUs (AMD EPYC, Intel Xeon).", "r²SCAN+rVV10 relaxation in VASP, 6 runs (98 to 103 atoms): 267 to 566 s each on 16 vCPUs (AMD EPYC, Intel Xeon).", "r²SCAN response to a field in VASP, 4 runs (98 to 103 atoms): 607 to 1,367 s each on 16 vCPUs (AMD EPYC, Intel Xeon).", "r²SCAN+rVV10 force constants in VASP, 4 runs (98 to 103 atoms): 367 to 685 s each on 16 vCPUs (AMD EPYC, Intel Xeon).", "r²SCAN+rVV10 elastic constants in VASP, 6 runs (98 to 103 atoms): 720 to 967 s each on 16 vCPUs (AMD EPYC, Intel Xeon).", "HSE06 levels in VASP, 4 runs (98 to 103 atoms): 103 to 163 s each on 16 vCPUs (AMD EPYC, Intel Xeon).", "r²SCAN optical spectrum in VASP, 4 runs (98 to 103 atoms): 388 to 460 s each on 16 vCPUs (Intel Xeon).", "r²SCAN response to a field in VASP (again, by damped steps, as the Born charges had missed their sum rule), 3 runs (98 to 103 atoms): 892 to 2,773 s each on 16 vCPUs (AMD EPYC, Intel Xeon)."]}